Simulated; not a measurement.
{"formula": "Ti11Au4Zn9", "space_group": "Cmmm", "property": "Mössbauer parameters", "of": {"nucleus": "197Au"}, "method": {"name": "r²SCAN", "program": "dft", "known_error": "Those of linear gold(I) were 11 to 38% too small, and those of square-planar gold(III) up to 1.9 mm/s off, most of all where the measured one is near zero. These runs use the DFT code's usual PAW data, as the ground state did."}, "notes": ["The hyperfine field rests on the calculated magnetic order, leaves out its orbital and dipolar parts, which can be as large, and isn't given as a value. It has hardly been tested at this nucleus, and may be several times off.", "Spin–orbit coupling is left out, which can move the gradients at and beside Au. In our tests it moved some heavy elements' by next to nothing, and Bi's in Bi₂Se₃ by over half.", "The gradients are those of the magnetic state, whose order, uneven filling of the orbitals or slight distortion can give a site a gradient or an asymmetry that the structure's symmetry forbids.", "The line was fitted to shifts from −1.47 to +2.45 mm/s, so one outside that range may be further off.", "The remaining notes are on the crystal's structure and ground state.", "r²SCAN can give a metal moments that are too large, or that the real one lacks, and can choose the wrong order."], "caution": "The crystal's structure or ground state is in some doubt; see the notes after the results.", "structure": {"cell": {"a": 12.777, "b": 20.536, "c": 2.933}, "sites": [["Ti", "2a", 0, 0, 0], ["Ti", "4g", 0.2232, 0, 0], ["Ti", "4i", 0, 0.1823, 0], ["Ti", "4i", 0, 0.3686, 0], ["Ti", "8p", 0.2215, 0.1829, 0], ["Au", "8q", 0.1687, 0.408, 0.5], ["Zn", "2c", 0.5, 0, 0.5], ["Zn", "8q", 0.1056, 0.2748, 0.5], ["Zn", "8q", 0.11, 0.0909, 0.5]], "relaxed_in": "r²SCAN", "starting_structure": "a calculated one from the Alexandria database"}, "values": {"sites": {"Au": {"isomer_shift_mm_per_s": null, "quadrupole_splitting_mm_per_s": -1.75, "Vzz_1e21_V_per_m2": -16.5, "asymmetry": 0.11, "Vzz_axis": "at 33° to its shortest bond (to Ti)", "contact_hyperfine_field_T": null}}}, "ground_state": {"method": "r²SCAN", "program": "dft", "energy_above_hull_meV_per_atom": 63, "magnetic_order": "ferrimagnetic", "kind_of_order_is_decided_in_this_method": false}, "notes_on_the_results": {"notes": ["The parameters are for atoms at rest. Velocities are for the γ ray of 77.3 keV. The splitting has the sign of eQVzz, for the ground level's tabulated quadrupole moment Q of +547 mb (Stone, IAEA, INDC(NDS)-0833, 2021).", "At Au the isomer shift comes out as +5.48 mm/s.", "At Au the calculation gives a contact hyperfine field of +2.3 T, counted as positive along the crystal's net spin moment.", "By Löwdin's projections in the DFT code, Au's d orbitals hold 9.57 electrons, and dxy + dx²−y² − (dxz + dyz)/2 − dz² is +0.05, with z along the axis of Vzz. These counts move charge from anions to cations, so they compare only between sites with like neighbours, and to about 0.03 electron. A positive imbalance makes Vzz more positive, but uneven p orbitals, which aren't counted, often outweigh it.", "The isomer shift is against a source in Pt, from the density at the nucleus by a straight line that is fitted to the measured shifts of 12 sites. It misses those by nearly a fifth of their range, so the shift isn't given as a value.", "The remaining notes are on the crystal's structure and ground state.", "The magnetic order is undecided, since the lowest states are too close to rank with confidence."]}, "run_times": {"this_property": ["r²SCAN single point with electric field gradients (24 atoms, 512 k-points, spin-polarised): 6.2 min on 16 vCPUs (Intel Xeon).", "r²SCAN single point with electric field gradients on a coarser k-mesh as a check (24 atoms, 240 k-points, spin-polarised): 1.8 min on 16 vCPUs (Intel Xeon).", "r²SCAN single point (24 atoms, 240 k-points, spin-polarised): 3.6 min on 16 vCPUs (Intel Xeon).", "Together these used 3.1 vCPU-hours."]}}